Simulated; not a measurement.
{"molecule": "GeCl2(SMe2)", "what": "The cross section and rate for the ionisation of dichloro(dimethyl sulfide)germanium by electrons, with its polarisability, in the gas", "formula": "C2H6Cl2GeS", "ligands": {"SMe2": "dimethyl sulfide"}, "about": "Each species is calculated as one molecule in vacuum, in its lowest form found. Molecules are chosen to fill series, and some have never been made.", "series": ["The ions of MCl2(SMe2), in the gas", "The ions of GeCl2L (L neutral), in the gas"], "method": {"structure": "The lowest form found of the neutral, a singlet, from starts that the learned potential OrbMol-v2 proposed. It was relaxed in ωB97X-D3(BJ), in PySCF.", "cross_section": "The binary-encounter-Bethe (BEB) model of Kim and Rudd (Phys. Rev. A 50, 3954), a formula with no fitted constant, on the binding and kinetic energies of Hartree–Fock orbitals from PySCF 2.15.1. Those are in def2-TZVP. The level with the largest share (94%) of the orbital that ωB97X-D3(BJ)'s ion lacks is moved to ωB97M-V's vertical ionisation energy, as is any that lies above that, and the others keep Hartree–Fock's energies, which are often too deep. The rates depend strongly on those levels, so they're rougher than the peak. It's the total over all the ions that a collision gives, but leaves out excitation followed by autoionisation. Orbitals of like energies are listed together. Atoms beyond Ne have that basis uncontracted, and SBKJC core potentials, after Huo and Kim (Chem. Phys. Lett. 319, 576). Ionisation from those cores is left out.", "on_G₀W₀'s_levels": "The same sum, on ωB97X-D3(BJ)'s orbitals in that basis, with their binding energies from PySCF's G₀W₀ (density-fitted, by analytic continuation), and with no level moved. Each estimates a band of the photoelectron spectrum, without spin–orbit coupling, though beyond about 20 eV a real band often breaks up into satellites. Levels that DFT puts deeper than 40 eV only keep DFT's energies, and are marked so. A level's make-up is Löwdin's, in the free atoms' orbitals.", "dipole_and_polarisability": "ωB97M-V without its VV10 term, in PySCF, with all electrons in x2c-TZVPPall and diffuse functions. The polarisability is the electronic part alone, from the dipole in small static fields."}, "checks_against_measurements": ["On 13 measured peak cross sections of main-group molecules (etchants, CO2 and halides of Si, Ga, Ge and Sn), BEB on Hartree–Fock's levels is off by a mean of 1.54 Å² (20.6%), and it misses the limits that were set beforehand (20% in values, 50% in their differences, and 85% of those with the right sign). Its mean signed error is -9.8%, and its largest is 3.71 Å². Its differences between related molecules are 38% off, and 10 of the 11 that are clearly not zero have the right sign. On those 13, BEB on G₀W₀'s levels is off by 22.7%, and misses the limits too. On 7 more (alcohols, oxides of nitrogen and C2H2), which are too few to judge, the two are off by 12.5% and 20.6%, or 16.1% and 19.5% with a rough value for SiMe4.", "The rates, and the cross sections away from the peak, aren't checked.", "On 240 measured photoelectron bands up to 20 eV, of 50 small closed-shell molecules with no metal (matched in order), G₀W₀ is off by a mean of 0.24 eV (1.6%) and at most 1.0 eV, which passes the limit of 3% that was set beforehand. On 58 measured first bands of closed shells, many with heavy atoms, G₀W₀ is off by a mean of 0.15 eV (1.3%) and at most 0.5 eV, which passes the limit of 3% that was set beforehand. Radicals' aren't checked.", "On 16 measured polarisabilities (of hydrides, halides, three metallocenes and OsO4), ωB97M-V is off by a mean of 0.31 Å³ (3.6%), which passes the limit of 6% that was set beforehand, as do its trends. It had no case like this one, so this counts as unchecked."], "vertical_ionisation_energy_eV": {"ωB97M-V": 8.94, "PBE0-D3(BJ)": 8.77, "r²SCAN-D4": 8.67, "B2GP-PLYP-D3(BJ)": 8.89, "CCSD(T)": 9.02}, "Hartree–Fock_orbitals_[binding_eV,kinetic_eV,electrons]": [[9.2, 18.4, 2, "moved to the ionisation energy"], [11.1, 22.7, 2], [11.4, 24.2, 2], [11.9, 23.2, 2], [12.3, 23.0, 2], [12.6, 20.8, 2], [13.2, 22.1, 2], [13.8, 22.4, 2], [14.7, 29.0, 2], [16.4, 27.2, 2], [16.8, 26.0, 2], [17.1, 21.2, 2], [17.5, 23.8, 2], [18.4, 17.1, 2], [23.3, 25.2, 2], [26.9, 34.1, 2], [28.3, 14.7, 2], [28.9, 14.0, 2], [30.5, 20.6, 2], [307.0, 435.9, 4]], "BEB_cross_section_Å²": {"10 eV": 0.251, "12 eV": 0.909, "15 eV": 3.24, "20 eV": 7.6, "30 eV": 13.6, "50 eV": 18.2, "70 eV": 18.8, "100 eV": 17.9, "200 eV": 13.7, "500 eV": 7.8, "1000 eV": 4.66}, "its_peak": {"eV": 67, "Å²": 18.8}, "BEB_rate_coefficient_for_Maxwellian_electrons_m³_per_s": {"kT = 2 eV": {"value": 5.7e-16, "with_the_methods'_highest_and_lowest_ionisation_energies": [5.5e-16, 6.3e-16]}, "kT = 3 eV": {"value": 4.4e-15, "with_the_methods'_highest_and_lowest_ionisation_energies": [4.3e-15, 4.7e-15]}, "kT = 5 eV": {"value": 2.8e-14, "with_the_methods'_highest_and_lowest_ionisation_energies": [2.7e-14, 2.8e-14]}, "kT = 10 eV": {"value": 1.4e-13, "with_the_methods'_highest_and_lowest_ionisation_energies": [1.4e-13, 1.4e-13]}}, "on_G₀W₀'s_levels": {"G₀W₀_levels_[binding_eV,kinetic_eV,electrons,make-up]": [[9.1, 19.6, 2, "33% Cl 3p, 25% Ge 4s"], [10.6, 23.8, 4, "74% Cl 3p, 20% S 3p"], [11.0, 23.4, 2, "97% Cl 3p"], [11.5, 23.0, 2, "54% Cl 3p, 24% S 3p"], [11.7, 20.5, 2, "82% Cl 3p"], [12.4, 22.3, 2, "73% Cl 3p"], [13.0, 23.0, 2, "32% S 3p, 25% Cl 3p"], [13.9, 29.8, 2, "55% C 2p, 22% H 1s"], [15.3, 27.6, 2, "60% C 2p, 35% H 1s"], [15.7, 26.3, 2, "54% C 2p, 24% H 1s"], [15.9, 22.1, 2, "41% C 2p, 23% H 1s"], [16.3, 23.9, 2, "55% C 2p, 28% H 1s"], [16.8, 16.1, 2, "31% Ge 4s"], [20.8, 26.3, 2, "27% S 3s, 24% H 1s"], [23.7, 14.8, 2, "90% Cl 3s"], [23.8, 34.9, 2, "52% C 2s, 34% H 1s"], [24.3, 13.8, 2, "79% Cl 3s"], [26.2, 20.3, 2, "38% S 3s, 29% C 2s"], [280.9, 435.5, 4, "99% C 1s", "DFT's"]], "BEB_cross_section_Å²": {"10 eV": 0.206, "12 eV": 1.25, "15 eV": 4.14, "20 eV": 9.2, "30 eV": 15.9, "50 eV": 20.7, "70 eV": 21.2, "100 eV": 20.0, "200 eV": 15.1, "500 eV": 8.52, "1000 eV": 5.08}, "its_peak": {"eV": 64, "Å²": 21.2}, "BEB_rate_coefficient_for_Maxwellian_electrons_m³_per_s": {"kT = 2 eV": 7e-16, "kT = 3 eV": 5.4e-15, "kT = 5 eV": 3.3e-14, "kT = 10 eV": 1.6e-13}, "agreement": "Its first level, at 9.07 eV, is 1% above ωB97M-V's vertical ionisation energy. Its peak is 13% above that on Hartree–Fock's levels, and its rate at kT = 3 eV is 24% above theirs."}, "in_ωB97M-V": {"dipole_moment_D": 4.99, "mean_polarisability_Å³": 16.5}, "atoms_in_ωB97X-D3(BJ)_Å": "Ge 0.000 0.000 0.000; Cl -0.320 -0.478 2.151; Cl 2.238 -0.094 -0.032; C 1.000 3.113 -0.749; S 0.049 2.451 0.622; C 1.243 2.568 1.955; H 1.200 4.170 -0.577; H 1.929 2.553 -0.857; H 0.396 3.002 -1.650; H 2.143 2.015 1.690; H 0.781 2.118 2.831; H 1.462 3.619 2.143", "run_times": ["ωB97X-D3(BJ) relaxations of a neutral species, with its vibrations, and its single points in four functionals and with spin–orbit coupling, and its ions at that structure, its Hartree–Fock orbitals and its dipole in small fields, in PySCF (12 atoms): 518 s on 8 vCPUs (AMD EPYC).", "ωB97X-D3(BJ) single points of a neutral and its cation, with the neutral's Hartree–Fock orbitals and G0W0 levels, in PySCF (12 atoms): 132 s on 4 vCPUs (Intel Xeon)."]}